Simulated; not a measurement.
{"formula": "RbCrW2O8", "space_group": "P-3m1", "property": "magnetic ground state among collinear orders", "method": {"name": "r²SCAN+U (U = 1 eV on Cr and 3 eV on W)", "program": "dft", "known_error": "On oxides and halides with a U in our tests, it told rightly whether a magnet has a net moment or is an antiferromagnet in 158 of 184, missed measured ordered moments by 0.3 μB on average, and gave an order to 10 of 11 that really have none. Its competing phases and elements may have used any of our builds. Put on one zero, their energies agreed within 0.13 meV per atom in nine of ten, but about one magnetic run in fifty ended in another state."}, "notes": ["The moments are spins alone, and a site's is that within a sphere whose radius is about 0.4 of its atom's shortest bond.", "The values with spin–orbit coupling rest on a further run, with no atom moved and the spins started along c. All the others leave it out.", "In our tests on oxides, the gap in r²SCAN with a U missed measured ones by 0.5 eV on average, and was about as often too wide as too narrow.", "The nearest spins form triangles, whose three spins can't all be opposed. So a non-collinear order, which this search leaves out, may be lower."], "caution": "Some of these results are doubtful; see the notes after them.", "structure": {"cell": {"a": 5.687, "c": 7.431}, "sites": [["Rb", "1a", 0, 0, 0], ["Cr", "1b", 0, 0, 0.5], ["W", "2d", "1/3", "2/3", 0.2705], ["O", "2d", "1/3", "2/3", 0.0362], ["O", "6i", 0.1608, 0.8392, 0.3446]], "relaxed_in": "r²SCAN+U (U = 1 eV on Cr and 3 eV on W)", "starting_structure": "a calculated one from the Open Quantum Materials Database"}, "values": {"magnetic_order": "antiferromagnetic", "kind_of_order_is_decided_in_this_method": true, "net_moment_μB_per_formula_unit": 0.0, "site_moments_μB": {"Cr": [2.38, -2.38]}, "with_spin_orbit": {"sizes_of_spin_moments_μB": {"Cr": 2.38}}, "without_it_on_the_same_k_points": {"sizes_of_spin_moments_μB": {"Cr": 2.38}}, "list_of_orders": [{"order": "the ground state's order (spins opposed in 2/3 of the Cr–Cr pairs at 5.69 Å and all at 7.43 Å)", "energy_meV_per_magnetic_atom": -1.9}, {"order": "spins opposed in 2/3 of the Cr–Cr pairs at 5.69 Å and none at 7.43 Å", "energy_meV_per_magnetic_atom": -1.9}, {"order": "spins opposed in none of the Cr–Cr pairs at 5.69 Å and all at 7.43 Å", "energy_meV_per_magnetic_atom": 0.0}, {"order": "parallel spins", "energy_meV_per_magnetic_atom": 0}]}, "ground_state": {"method": "r²SCAN+U", "program": "dft", "energy_above_hull_meV_per_atom": 34}, "notes_on_the_results": {"notes": ["By their coarse meshes of k-points, the list's energies can be several meV off.", "Spins are opposed in 2/3 of the Cr–Cr pairs at 5.69 Å and in all at 7.43 Å. The spins form alternating (011) layers, 4.1 Å apart.", "This is the lowest state found from five collinear starts. The list's distances and energies, per Cr, are from rougher runs with fewer k-points, on the structure relaxed from parallel spins. With the full k-points, and relaxed only where that promised a gain, this state lies 1.9 meV per Cr below parallel spins. Relaxing this order promised next to no gain, so its structure is the one to which the parallel start relaxed. The list leaves out the state without moments, which lies at +3201."]}}